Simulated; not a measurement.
{"formula": "Zr2Pd3Au3", "space_group": "R32", "property": "plasma frequency and Fermi velocity", "method": {"name": "r²SCAN", "program": "The DFT code and BoltzTraP2 26.3.1", "known_error": "In our tests on 28 metals, its plasma frequencies missed the measured ones by 13% in the median and were mostly too high, most of all in the magnets Fe and FeSn, at 1.7 and 2.6 times the measured."}, "notes": ["BoltzTraP2 interpolated the bands from 170 irreducible k-points. The sums over the Fermi surface are at 300 K, without spin–orbit coupling. The plasma frequency is Drude's, unscreened. All electrons are taken to have one mean free path λ, which isn't calculated. Correlations that make electrons heavier are left out."], "values": {"plasma_frequency_eV": 4.01, "rms_fermi_velocity_1e5_m_per_s": 5.46, "resistivity_times_mean_free_path_1e-16_ohm_m2": 18.1, "lowest_plasma_frequency_eV": 4.0, "highest_plasma_frequency_eV": 4.04, "resistivity_times_mean_free_path_along_best_axis_1e-16_ohm_m2": 17.9, "resistivity_times_mean_free_path_along_worst_axis_1e-16_ohm_m2": 18.2}, "structure": {"cell": {"a": 7.352, "c": 8.954}, "sites": [["Zr", "6c", 0, 0, 0.2477], ["Pd", "9d", 0.2495, 0, 0], ["Au", "9e", 0.747, 0, 0.5]], "relaxed_in": "r²SCAN", "starting_structure": "a calculated one from the Alexandria database"}, "ground_state": {"method": "r²SCAN", "program": "dft", "energy_above_hull_meV_per_atom": 38, "magnetic_order": "none"}, "notes_on_the_results": {"notes": ["The plasma frequency is 4.00 eV in the ab plane and 4.04 along c, with a root mean square of 4.01. On their own k-mesh, these sums have 0.36 states per eV and atom at the Fermi level.", "The resistivity times λ is 18.2 × 10⁻¹⁶ Ω m² in the ab plane and 17.9 along c, with a harmonic mean of 18.1."]}, "run_times": {"this_property": ["r²SCAN single point with band energies (8 atoms, 500 k-points, bands at 85 k-points): 21 s on 4 vCPUs (AMD EPYC).", "r²SCAN single point with band energies, 2 runs (8 atoms, 500 k-points): 15 s (bands at 170 k-points) and 19 s (bands at 320 k-points) on 16 vCPUs (AMD EPYC).", "BoltzTraP2, band interpolation and Boltzmann transport, 2 runs (8 atoms, 3 bands): 6 s (85 irreducible k-points) and 6 s (170 irreducible k-points) on 4 vCPUs (AMD EPYC).", "Together these used 11 vCPU-minutes."]}}